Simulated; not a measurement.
{"formula": "Ba4SrAu2O8", "space_group": "I4/mmm", "property": "spin–orbit splittings at the band edges", "method": {"name": "r²SCAN with spin–orbit coupling", "program": "dft", "known_error": "In our tests on 11 semiconductors with no atom heavier than tellurium, r²SCAN's split-off energies were typically 5% under the measured ones (in Carrier and Wei, arXiv:cond-mat/0403409), while its gaps are usually too narrow, and its spin splittings have had only one test against measurement (Sakano et al., arXiv:1205.3005)."}, "notes": ["The bands, and so the gap, were made self-consistent with spin–orbit coupling, with no atom moved.", "The crystal has an inversion, which with time reversal keeps every level twofold, so no band's spins are split.", "Coordinates of k are in the reciprocal axes of the conventional cell.", "The remaining notes are on the crystal's structure and ground state.", "In our tests on compounds of Rh, Ir, Pd, Pt or Au with oxygen or a halogen, the gap in r²SCAN was typically 30 to 50% narrower than HSE06's, which may itself be too wide."], "structure": {"cell": {"a": 8.555, "c": 6.987}, "sites": [["Ba", "8h", 0.2773, 0.2773, 0], ["Sr", "2a", 0, 0, 0], ["Au", "4d", 0, 0.5, 0.25], ["O", "16n", 0, 0.2614, 0.231]], "relaxed_in": "r²SCAN", "starting_structure": "a calculated one, made by putting other elements into a structure from the Materials Project or the Crystallography Open Database and relaxing it with the learned potential PET-OMat"}, "values": {"r²SCAN_gap_without_the_coupling_eV": 1.59, "r²SCAN_gap_with_the_coupling_eV": 1.62, "valence_top_at": "zone-boundary point k = (1, 0, 0)", "conduction_bottom_at": "zone-boundary point k = (1, 0, 0)", "valence_spin_splitting_meV": 0, "valence_spin_splitting_coefficient_α_eV_Å": 0, "conduction_spin_splitting_meV": 0, "conduction_spin_splitting_coefficient_α_eV_Å": 0}, "ground_state": {"method": "r²SCAN", "program": "dft", "energy_above_hull_meV_per_atom": 37, "magnetic_order": "none"}, "notes_on_the_results": {"notes": ["Without the coupling, neither edge is a threefold level that lies clear of the other bands, so no split-off energy is given."]}, "run_times": {"this_property": ["r²SCAN+SOC single point with band energies (15 atoms, 32 k-points, with a search for the band edges over many further k-points): 16 s on 16 vCPUs (AMD EPYC)."]}}